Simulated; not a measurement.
{"formula": "Ba3Sc2O7", "space_group": "I4/mmm", "property": "surface energy and work function", "of": {"face": "(1 0 1)", "termination": "half a plane of Ba, with O at 0.39 Å, Ba at 0.75 Å and O at 1.26 Å beneath it as cut"}, "method": {"name": "r²SCAN on a slab", "program": "dft", "known_error": "In our r²SCAN tests on four faces of Fe and Ni, work functions were 0.25 to 1.0 eV too low, and Fe's mean surface energy matched measurement; other magnets' are untested."}, "notes": ["The slab was started in the crystal's magnetic order, and no other was tried at the face.", "The surface stress is rough: in our test on one face of a metal, it went from 0.8 to 1.9 N/m with the mesh and the thickness.", "The moments are sizes, for each element's outermost atoms, however deep those lie. Each is within a sphere whose radius is about 0.4 of its atom's shortest bond, so a change in that bond at the face changes the value by that alone.", "The cut leaves half of one plane on each side, and a face that ends in a whole plane can have very different values.", "The cut breaks 26.0 Ba–O (2.82 to 2.96 Å) and 4.3 Sc–O (2.09 Å) bonds per nm², for the two new faces together.", "The slab is bare and stoichiometric. A learned potential (PET-OMat) chose its cut and starting positions, from which r²SCAN relaxed it. A reconstruction may have been missed, and no other thickness was tried.", "The remaining notes are on the crystal's structure and ground state.", "r²SCAN can give a metal moments that are too large, or that the real one lacks, and can choose the wrong order."], "caution": "The crystal's structure or ground state is in some doubt; see the notes after the results.", "values": {"surface_energy_J_per_m2": 0.82, "work_function_eV": 3.87, "tensile_surface_stress_averaged_over_directions_N_per_m": 0.5, "outer_atoms_move_out_from_slab_middle_A": {"Ba": -0.31}, "moment_within_spheres_of_topmost_atoms_μB": {"O": 0.58}, "their_moment_within_spheres_in_the_crystal_μB": {"O": 0.27}}, "structure": {"cell": {"a": 4.179, "c": 21.649}, "sites": [["Ba", "2a", 0, 0, 0], ["Ba", "4e", 0, 0, 0.1832], ["Sc", "4e", 0, 0, 0.4031], ["O", "2b", 0, 0, 0.5], ["O", "4e", 0, 0, 0.3058], ["O", "8g", 0, 0.5, 0.096]], "relaxed_in": "r²SCAN", "starting_structure": "a calculated one from the Alexandria database", "slab": {"atoms": 72, "thickness_A": 12.3, "surface_cell": {"a": 8.36, "b": 11.22, "gamma": 100.7}}}, "ground_state": {"method": "r²SCAN", "program": "dft", "energy_above_hull_meV_per_atom": 81, "magnetic_order": "ferromagnetic", "kind_of_order_is_decided_in_this_method": false}, "notes_on_the_results": {"notes": ["Another cut of this face gives 0.86 J/m², as the mean of its two sides.", "The remaining notes are on the crystal's structure and ground state.", "The magnetic order is undecided, since the lowest states are too close to rank with confidence.", "The crystal's carriers and moments are those of holes in its anions' p bands. A functional without exact exchange spreads such holes too far, and so can a hybrid on the same symmetric structure. A real crystal would probably trap them, on single anions or in bonds between two, and not be a magnetic metal."]}, "run_times": {"this_property": ["The learned potential PET-OMat, first guess at the structure, which DFT may not use (12 atoms): 9 s on 4 vCPUs (Intel Xeon).", "The learned potential PET-OMat, screening and relaxations of candidate slabs, 4 runs: from 81 s (at most 96 atoms, 1 face) to 5.1 min (at most 96 atoms, 13 faces) on 16 vCPUs (AMD EPYC), summing to 9.4 min.", "r²SCAN relaxation in a fixed cell, 6 runs (spin-polarised, cell with vacuum): from 15 s (12 atoms, 81 k-points, 4 steps) to 9.1 min (36 atoms, 27 k-points, 13 steps) on 16 vCPUs (AMD EPYC), summing to 25 min.", "r²SCAN single point, 11 runs (spin-polarised): from 16 s (12 atoms, 169 k-points, cell with vacuum) to 7.6 min (72 atoms, 35 k-points, cell with vacuum) on 16 vCPUs (AMD EPYC), summing to 33 min.", "Together these used 18 vCPU-hours.", "These runs were for 6 cuts of its faces together."]}}